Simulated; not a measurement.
{"formula": "Y2HfCo", "space_group": "Pnma", "property": "optical response and colour of a metal", "method": {"name": "r²SCAN", "program": "dft", "known_error": "In our tests on 21 metals, its reflectance near 633 nm missed the measured one by 4 percentage points in the median, but by 19 to 28 in copper, TiN and AuAl₂, and in an earlier test by 38 in VN."}, "notes": ["The spectrum is that of independent particles, without local fields or spin–orbit coupling. The free electrons' damping isn't calculated, but taken as 0.1 eV. The transitions between bands are smeared by 0.1 eV, and their lifetimes, which would smooth peaks and dips, are left out.", "A reflectance is a flat surface's at normal incidence, and the colour is that of its mirror reflection in daylight. They and ε are means over polarisations. The film is free-standing and has that mean ε, and the sunlight is AM1.5G. The sphere is far smaller than the wavelength, and a value for a range is a mean over photon energy.", "The lowest plasmon is taken as the first energy at which ε₁ rises through zero with an ε₂ under 2, or under 5 if that zero is sharp. The strongest peak of energy loss can lie far higher. Over 8 eV ε₁ often grazes zero, so the plasmon can be many eV wide, and another zero could have counted. Its energy hasn't been tested against measurement.", "The remaining notes are on the crystal's structure and ground state.", "r²SCAN puts the magnetic metals Cr, Fe and Co too low in energy beside many of their compounds, so one that has been made can seem unstable, most of all where that element is among its competing phases."], "values": {"unscreened_plasma_energy_of_free_electrons_eV": 2.12, "least_unscreened_plasma_energy_over_polarisations_eV": 1.82, "polarisation_of_plasmon_and_onset": "along a", "lowest_plasmon_eV": 13.68, "interband_onset_eV": null, "reflectance_percent": {"450 nm": 52, "550 nm": 52, "633 nm": 54, "650 nm": 54}, "permittivity_at_633_nm": {"ε1": -0.17, "ε2": 20}, "interband_ε2": {"0.5 eV": 65, "0.75 eV": 37, "1 eV": 35, "1.25 eV": 28, "1.5 eV": 25, "2 eV": 19, "3 eV": 16, "5 eV": 5.8}, "plasmonic_quality_−ε1/ε2_at_633_nm": 0.01, "colour_CIELAB": {"L*": 77, "a*": 1, "b*": 0, "C*": 1}, "sunlight_absorbed_by_an_opaque_piece_percent": 44, "daylight_through_a_10_nm_film_percent": 24, "width_of_hyperbolic_range_eV": 0.0, "absorption_of_a_small_sphere_in_water_um2_per_um3": {"400 to 700 nm": 15, "700 to 1350 nm": 5.1}, "mean_interband_ε2_from_800_to_2500_nm": 35}, "structure": {"cell": {"a": 6.568, "b": 9.329, "c": 6.166}, "sites": [["Y", "8d", 0.1836, 0.0664, 0.1827], ["Hf", "4c", 0.0514, 0.25, 0.6489], ["Co", "4c", 0.3894, 0.25, 0.4899]], "relaxed_in": "r²SCAN", "starting_structure": "a guess, made by putting other elements into a known structure and scaling its cell"}, "ground_state": {"method": "r²SCAN", "program": "dft", "energy_above_hull_meV_per_atom": 208, "magnetic_order": "none"}, "notes_on_the_results": {"notes": ["The free electrons' plasma energy is 2.12 eV (2.4 along a, 1.8 along b and 2.2 along c). The plasmon is given for light polarised along a, where the crystal conducts best. That polarisation's ε₁ first rises through zero at 0.30 eV, but with an ε₂ of 110 that is too damped to count as a plasmon. The lowest zero that is sharp, or has little loss, is the plasmon at 13.68 eV.", "For light polarised along a, the ε₂ of the transitions between bands is already over 1 at 0.3 eV, the lowest energy that is looked at, so no onset is given. A clear window, in which it stays under 1 just above the plasmon, is looked for only where the plasmon lies under 5 eV.", "At 633 nm, by axis, ε is −2.0 + 22i along a, 0.87 + 20i along b and 0.62 + 19i along c. Depending on the polarisation, it reflects 57% along a, 53% along b and 52% along c, a contrast of 5 points.", "The absorption of a small sphere of it in water has no strong, clear peak between 0.5 and 5 eV, but rises to 88 μm² per μm³ by 5 eV. The sphere's plasmon needs ε₁ near −3.5 and a small ε₂.", "From 1.68 eV to 2.82 eV, ε₁ is negative for one polarisation and positive for another, and that is the widest of several such stretches. But to count as hyperbolic it has to be larger in size than ε₂ in both, and no such range is 0.05 eV wide. Within that stretch it comes nearest at 2.36 eV, where ε is 0.17 + 18i along a, −2.5 + 16i along b and 2.0 + 17i along c."]}, "run_times": {"this_property": ["r²SCAN single point with independent-particle optics (16 atoms, 180 k-points, 90-point k-mesh for the optics, 318 bands, k·p interpolation between the k-points): 2.6 min on 16 vCPUs (Intel Xeon)."]}}